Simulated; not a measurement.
{"material": "Pt(111) on MoO₂(−101) (tugarinovite structure)", "family": "metal films on ceramics with which they would react", "design": {"metal": "Pt(111)", "substrate": "MoO2(-101)"}, "interface": "Pt(111) on MoO₂(−101) (tugarinovite structure)", "metal_structure": "fcc", "model": "A clean film on a clean face, at 0 K. It is strained to a common cell with at least six of its atoms to a layer, and never to a smaller one or a multiple of that, even where the two lattices match, so it usually meets the face at many different sites. The work of adhesion is the work to part them, or twice the metal's surface energy if that is less. The contact angle follows from it by the Young–Dupré equation.", "method": "r²SCAN+rVV10 with PAW at 450 eV, in the DFT code. The learned potential PET-MAD searched for the face's reconstruction and the film's placing, and DFT relaxed the lowest that it found, with the ceramic's lower half held and the film's outer layers rigid. There is no dipole correction. Each material's crystal and surface energy, and an insulator's band edges, were calculated once beforehand, and aren't among this design's timed runs.", "check_against_measurements": {"summary": "This method failed its check. On 45 pairs that would react, changes in the work of adhesion were 1.3 J/m² from those of liquid drops, mostly read at second hand, where 0.45 was allowed and predicting none gives 0.94. Under half of the large changes had the right sign. The drops' works were divided by 0.78, for temperature. A real drop lies on the products of its reaction, while this film lies on the unreacted crystal. The angle was not scored, and the height and any barrier are unchecked.", "properties": {}}, "known_limit": "There is no Hubbard U, and no spin unless the metal is a magnet, so the oxide's metal ions at the cut face may be poorly described.", "work_of_adhesion_J_per_m2": 1.37, "work_to_part_J_per_m2": 1.37, "work_to_part_before_sides_relax_J_per_m2": 2.99, "work_to_part_by_PET_MAD_J_per_m2": 0.43, "given_back_as_sides_relax_J_per_m2": {"film": 0.25, "ceramic": 1.37}, "contact_angle_degrees": 110, "metal_surface_energy_J_per_m2": 2.1, "ceramic_surface_energy_mean_of_both_faces_J_per_m2": 2.04, "first_layer_above_highest_ceramic_atom_angstrom": 1.81, "first_layer_to_nearest_ceramic_atom": {"Pt–O": {"least_angstrom": 2.04, "mean_angstrom": 2.5, "film_atoms": 17, "film_atoms_near_the_least": 8, "near_means_within_angstrom": 0.35}, "Pt–Mo": {"least_angstrom": 2.52, "mean_angstrom": 2.98, "film_atoms": 17, "film_atoms_near_the_least": 8, "near_means_within_angstrom": 0.35}}, "in_the_top_angstrom_of_a_cell_of_the_bare_face": "2 O", "area_angstrom2": 108.2, "film_principal_strains": [0.0104, -0.0562], "angle_as_laid_between_film_shortest_in_plane_bond_and_face_shortest_repeat_degrees": 14.3, "k_mesh": [3, 3, 1], "crystals": ["MoO₂ is indexed in P21/c, with a = 5.522 Å, b = 4.864 Å, c = 5.625 Å, β = 120.2°, as DFT relaxed it. It started from the Materials Project's entry mp-559140, which PET-MAD relaxed first."], "structure_relaxed_by_PET_MAD": {"cell_angstrom": [[0.0, -9.727, 0.0], [11.121, -4.864, 0.0], [0.0, 0.0, 29.246]], "elements": ["O", "O", "O", "O", "O", "O", "O", "O", "Mo", "Mo", "Mo", "Mo", "Mo", "Mo", "Mo", "Mo", "O", "O", "O", "O", "O", "O", "O", "O", "O", "O", "O", "O", "O", "O", "O", "O", "Mo", "Mo", "Mo", "Mo", "Mo", "Mo", "Mo", "Mo", "O", "O", "O", "O", "O", "O", "O", "O", "O", "O", "O", "O", "O", "O", "O", "O", "Mo", "Mo", "Mo", "Mo", "Mo", "Mo", "Mo", "Mo", "O", "O", "O", "O", "O", "O", "O", "O", "O", "O", "O", "O", "O", "O", "O", "O", "Mo", "Mo", "Mo", "Mo", "Mo", "Mo", "Mo", "Mo", "O", "O", "O", "O", "O", "O", "O", "O", "Pt", "Pt", "Pt", "Pt", "Pt", "Pt", "Pt", "Pt", "Pt", "Pt", "Pt", "Pt", "Pt", "Pt", "Pt", "Pt", "Pt", "Pt", "Pt", "Pt", "Pt", "Pt", "Pt", "Pt", "Pt", "Pt", "Pt", "Pt", "Pt", "Pt", "Pt", "Pt", "Pt", "Pt", "Pt", "Pt", "Pt", "Pt", "Pt", "Pt", "Pt", "Pt", "Pt", "Pt", "Pt", "Pt", "Pt", "Pt", "Pt", "Pt", "Pt", "Pt", "Pt", "Pt", "Pt", "Pt", "Pt", "Pt", "Pt", "Pt", "Pt", "Pt", "Pt", "Pt", "Pt", "Pt", "Pt", "Pt"], "positions_angstrom": [[4.105, -4.677, 5.5], [4.105, -9.541, 5.5], [9.666, -4.677, 5.5], [9.666, -9.541, 5.5], [1.207, -5.668, 5.898], [1.207, -0.804, 5.898], [6.768, -5.668, 5.898], [6.768, -10.532, 5.898], [2.716, -9.749, 6.731], [2.716, -4.885, 6.731], [8.277, -9.749, 6.731], [8.277, -4.885, 6.731], [5.329, -4.954, 6.943], [5.329, -9.817, 6.943], [10.89, -4.954, 6.943], [10.89, -9.817, 6.943], [1.23, -8.696, 7.688], [1.23, -3.832, 7.688], [6.791, -8.696, 7.688], [6.791, -3.832, 7.688], [3.969, -8.664, 7.896], [3.969, -3.801, 7.896], [9.53, -8.664, 7.896], [9.53, -13.528, 7.896], [2.64, -6.21, 8.111], [2.64, -1.346, 8.111], [8.201, -6.21, 8.111], [8.201, -11.074, 8.111], [5.309, -6.343, 8.22], [5.309, -11.206, 8.22], [10.87, -6.343, 8.22], [10.87, -11.206, 8.22], [1.336, -7.294, 9.199], [1.336, -2.431, 9.199], [6.897, -7.294, 9.199], [6.897, -12.158, 9.199], [3.806, -7.274, 9.308], [3.806, -2.411, 9.308], [9.366, -7.274, 9.308], [9.366, -12.138, 9.308], [5.382, -8.248, 10.226], [5.382, -3.384, 10.226], [10.943, -8.248, 10.226], [10.943, -13.112, 10.226], [2.522, -8.349, 10.389], [2.522, -3.485, 10.389], [8.082, -8.349, 10.389], [8.082, -13.213, 10.389], [1.184, -5.917, 10.517], [1.184, -1.054, 10.517], [6.745, -5.917, 10.517], [6.745, -10.781, 10.517], [3.886, -5.821, 10.714], [3.893, -10.719, 10.74], [9.475, -5.835, 10.712], [9.464, -10.703, 10.711], [5.47, -9.694, 11.613], [5.478, -4.769, 11.602], [11.018, -9.696, 11.619], [11.025, -4.808, 11.612], [2.38, -4.876, 11.754], [2.369, -9.77, 11.769], [7.941, -4.883, 11.765], [7.933, -9.76, 11.757], [3.954, -8.668, 12.557], [3.973, -3.763, 12.576], [9.491, -8.699, 12.548], [9.542, -13.539, 12.567], [1.113, -8.523, 12.667], [1.094, -3.734, 12.758], [6.646, -8.564, 12.684], [6.704, -3.658, 12.646], [5.282, -6.109, 13.02], [5.368, -11.023, 13.127], [10.842, -6.174, 13.126], [10.849, -11.036, 13.112], [2.431, -6.187, 13.263], [2.471, -1.369, 13.295], [8.013, -6.238, 13.209], [8.071, -11.146, 13.23], [3.99, -7.334, 13.932], [4.104, -2.502, 14.06], [9.556, -7.405, 14.032], [9.588, -12.289, 14.097], [0.922, -7.314, 14.202], [0.917, -2.478, 14.198], [6.444, -7.239, 14.174], [6.629, -12.116, 14.348], [2.524, -8.294, 14.858], [2.618, -3.474, 14.858], [7.94, -8.416, 14.79], [8.138, -13.449, 14.766], [5.142, -8.531, 14.922], [5.418, -13.59, 14.74], [10.682, -8.769, 14.823], [10.916, -13.702, 14.758], [13.222, -22.234, 16.802], [12.616, -19.659, 16.883], [11.934, -16.931, 16.809], [11.148, -24.122, 16.718], [10.627, -21.486, 16.608], [15.926, -22.944, 16.94], [15.163, -20.39, 16.669], [14.443, -17.696, 16.78], [13.889, -24.828, 16.829], [18.625, -23.341, 16.8], [17.795, -20.859, 16.554], [16.961, -18.385, 16.756], [16.507, -25.509, 16.489], [10.097, -18.934, 16.789], [20.468, -21.237, 16.559], [19.584, -28.495, 16.773], [19.15, -25.867, 16.51], [12.841, -23.699, 19.154], [12.206, -21.144, 19.11], [11.577, -18.52, 19.206], [10.889, -15.894, 19.11], [10.206, -23.059, 19.114], [15.492, -24.293, 19.177], [14.857, -21.711, 19.149], [14.2, -19.133, 19.159], [13.517, -16.537, 19.175], [18.094, -24.811, 19.003], [17.498, -22.235, 19.159], [16.812, -19.676, 19.118], [16.118, -26.843, 19.06], [20.695, -25.358, 19.026], [20.1, -22.775, 19.157], [19.415, -20.193, 19.073], [18.721, -27.36, 19.108], [12.482, -25.177, 21.48], [11.828, -22.602, 21.48], [11.173, -20.027, 21.48], [10.519, -17.452, 21.48], [9.865, -14.877, 21.48], [15.098, -25.749, 21.48], [14.444, -23.174, 21.48], [13.79, -20.599, 21.48], [13.136, -18.024, 21.48], [17.715, -26.321, 21.48], [17.061, -23.746, 21.48], [16.407, -21.171, 21.48], [15.753, -18.596, 21.48], [20.332, -26.893, 21.48], [19.678, -24.318, 21.48], [19.024, -21.744, 21.48], [18.37, -19.169, 21.48], [13.354, -22.125, 23.746], [12.7, -19.55, 23.746], [12.046, -16.975, 23.746], [11.391, -24.128, 23.746], [10.737, -21.553, 23.746], [15.971, -22.697, 23.746], [15.317, -20.122, 23.746], [14.662, -17.547, 23.746], [14.008, -24.7, 23.746], [18.588, -23.269, 23.746], [17.933, -20.694, 23.746], [17.279, -18.12, 23.746], [16.625, -25.272, 23.746], [10.083, -18.978, 23.746], [20.55, -21.267, 23.746], [19.896, -28.419, 23.746], [19.242, -25.844, 23.746]]}, "structure_relaxed_by_DFT": {"cell_angstrom": [[0.0, -9.727, 0.0], [11.121, -4.864, 0.0], [0.0, 0.0, 29.246]], "elements": ["O", "O", "O", "O", "O", "O", "O", "O", "Mo", "Mo", "Mo", "Mo", "Mo", "Mo", "Mo", "Mo", "O", "O", "O", "O", "O", "O", "O", "O", "O", "O", "O", "O", "O", "O", "O", "O", "Mo", "Mo", "Mo", "Mo", "Mo", "Mo", "Mo", "Mo", "O", "O", "O", "O", "O", "O", "O", "O", "O", "O", "O", "O", "O", "O", "O", "O", "Mo", "Mo", "Mo", "Mo", "Mo", "Mo", "Mo", "Mo", "O", "O", "O", "O", "O", "O", "O", "O", "O", "O", "O", "O", "O", "O", "O", "O", "Mo", "Mo", "Mo", "Mo", "Mo", "Mo", "Mo", "Mo", "O", "O", "O", "O", "O", "O", "O", "O", "Pt", "Pt", "Pt", "Pt", "Pt", "Pt", "Pt", "Pt", "Pt", "Pt", "Pt", "Pt", "Pt", "Pt", "Pt", "Pt", "Pt", "Pt", "Pt", "Pt", "Pt", "Pt", "Pt", "Pt", "Pt", "Pt", "Pt", "Pt", "Pt", "Pt", "Pt", "Pt", "Pt", "Pt", "Pt", "Pt", "Pt", "Pt", "Pt", "Pt", "Pt", "Pt", "Pt", "Pt", "Pt", "Pt", "Pt", "Pt", "Pt", "Pt", "Pt", "Pt", "Pt", "Pt", "Pt", "Pt", "Pt", "Pt", "Pt", "Pt", "Pt", "Pt", "Pt", "Pt", "Pt", "Pt", "Pt", "Pt"], "positions_angstrom": [[4.105, -4.677, 5.5], [4.105, -9.541, 5.5], [9.666, -4.677, 5.5], [9.666, -9.541, 5.5], [1.207, -5.668, 5.898], [1.207, -0.804, 5.898], [6.768, -5.668, 5.898], [6.768, -10.532, 5.898], [2.716, -9.749, 6.731], [2.716, -4.885, 6.731], [8.277, -9.749, 6.731], [8.277, -4.885, 6.731], [5.329, -4.954, 6.943], [5.329, -9.817, 6.943], [10.89, -4.954, 6.943], [10.89, -9.817, 6.943], [1.23, -8.696, 7.688], [1.23, -3.832, 7.688], [6.791, -8.696, 7.688], [6.791, -3.832, 7.688], [3.969, -8.664, 7.896], [3.969, -3.801, 7.896], [9.53, -8.664, 7.896], [9.53, -13.528, 7.896], [2.64, -6.21, 8.111], [2.64, -1.346, 8.111], [8.201, -6.21, 8.111], [8.201, -11.074, 8.111], [5.309, -6.343, 8.22], [5.309, -11.206, 8.22], [10.87, -6.343, 8.22], [10.87, -11.206, 8.22], [1.336, -7.294, 9.199], [1.336, -2.431, 9.199], [6.897, -7.294, 9.199], [6.897, -12.158, 9.199], [3.806, -7.274, 9.308], [3.806, -2.411, 9.308], [9.366, -7.274, 9.308], [9.366, -12.138, 9.308], [5.382, -8.248, 10.226], [5.382, -3.384, 10.226], [10.943, -8.248, 10.226], [10.943, -13.112, 10.226], [2.522, -8.349, 10.389], [2.522, -3.485, 10.389], [8.082, -8.349, 10.389], [8.082, -13.213, 10.389], [1.184, -5.917, 10.517], [1.184, -1.054, 10.517], [6.745, -5.917, 10.517], [6.745, -10.781, 10.517], [3.891, -5.828, 10.701], [3.894, -10.714, 10.73], [9.46, -5.836, 10.708], [9.462, -10.709, 10.703], [5.455, -9.687, 11.606], [5.48, -4.786, 11.595], [11.009, -9.71, 11.618], [11.026, -4.821, 11.627], [2.376, -4.882, 11.741], [2.375, -9.746, 11.772], [7.949, -4.874, 11.745], [7.937, -9.753, 11.743], [3.929, -8.68, 12.56], [3.962, -3.774, 12.539], [9.484, -8.713, 12.532], [9.526, -13.54, 12.551], [1.113, -8.492, 12.645], [1.098, -3.722, 12.711], [6.647, -8.552, 12.649], [6.697, -3.647, 12.631], [5.295, -6.109, 13.009], [5.377, -11.003, 13.106], [10.835, -6.169, 13.085], [10.845, -11.042, 13.115], [2.437, -6.201, 13.21], [2.459, -1.383, 13.237], [8.009, -6.255, 13.16], [8.068, -11.162, 13.162], [4.024, -7.281, 13.991], [4.083, -2.508, 13.995], [9.539, -7.39, 14.031], [9.567, -12.299, 14.086], [0.928, -7.291, 14.232], [0.874, -2.466, 14.181], [6.468, -7.225, 14.152], [6.622, -12.088, 14.298], [2.502, -8.336, 14.797], [2.624, -3.44, 14.794], [7.937, -8.482, 14.722], [8.117, -13.507, 14.684], [5.182, -8.588, 14.843], [5.412, -13.568, 14.705], [10.688, -8.799, 14.765], [10.937, -13.74, 14.704], [13.244, -22.376, 16.746], [12.634, -19.779, 16.764], [11.93, -16.963, 16.746], [11.14, -24.142, 16.649], [10.616, -21.535, 16.556], [15.983, -23.047, 16.849], [15.146, -20.534, 16.389], [14.39, -17.835, 16.763], [13.944, -24.932, 16.782], [18.683, -23.37, 16.73], [17.788, -20.922, 16.495], [16.917, -18.49, 16.73], [16.516, -25.629, 16.467], [10.15, -18.955, 16.741], [20.462, -21.274, 16.51], [19.551, -28.514, 16.682], [19.154, -25.903, 16.412], [12.86, -23.75, 19.082], [12.21, -21.193, 19.045], [11.604, -18.566, 19.106], [10.91, -15.944, 19.042], [10.223, -23.11, 19.033], [15.518, -24.332, 19.105], [14.861, -21.748, 19.052], [14.217, -19.193, 19.079], [13.543, -16.596, 19.118], [18.125, -24.853, 18.932], [17.503, -22.275, 19.08], [16.819, -19.728, 19.063], [16.155, -26.88, 19.03], [20.717, -25.407, 18.971], [20.119, -22.813, 19.079], [19.427, -20.245, 18.984], [18.75, -27.397, 19.049], [12.468, -25.201, 21.387], [11.813, -22.626, 21.387], [11.159, -20.051, 21.387], [10.505, -17.476, 21.387], [9.851, -14.902, 21.387], [15.084, -25.773, 21.387], [14.43, -23.198, 21.387], [13.776, -20.624, 21.387], [13.122, -18.049, 21.387], [17.701, -26.345, 21.387], [17.047, -23.77, 21.387], [16.393, -21.196, 21.387], [15.738, -18.621, 21.387], [20.318, -26.918, 21.387], [19.664, -24.343, 21.387], [19.01, -21.768, 21.387], [18.355, -19.193, 21.387], [13.34, -22.149, 23.653], [12.686, -19.574, 23.653], [12.031, -17.0, 23.653], [11.377, -24.152, 23.653], [10.723, -21.577, 23.653], [15.957, -22.722, 23.653], [15.302, -20.147, 23.653], [14.648, -17.572, 23.653], [13.994, -24.724, 23.653], [18.573, -23.294, 23.653], [17.919, -20.719, 23.653], [17.265, -18.144, 23.653], [16.611, -25.296, 23.653], [10.069, -19.002, 23.653], [20.536, -21.291, 23.653], [19.882, -28.444, 23.653], [19.228, -25.869, 23.653]]}, "notes_on_the_results": {"warnings": ["By PET-MAD's energies of known phases, these two would react, by 0.09 eV an atom. This is their contact before any new phase has grown."]}, "run_times": ["search of a film's placings with PET-MAD (164 atoms): 523 s on 16 vCPUs (AMD EPYC).", "r²SCAN+rVV10 relaxation of a slab, 6 runs (68 to 164 atoms): 115 to 1,439 s each on 16 vCPUs (AMD EPYC, Intel Xeon)."]}